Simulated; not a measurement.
{"formula": "Ca2Al5", "space_group": "C2/m", "property": "plasma frequency and Fermi velocity", "method": {"name": "r²SCAN", "program": "The DFT code and BoltzTraP2 26.3.1", "known_error": "In our tests on 28 metals, its plasma frequencies missed the measured ones by 13% in the median and were mostly too high, most of all in the magnets Fe and FeSn, at 1.7 and 2.6 times the measured."}, "notes": ["BoltzTraP2 interpolated the bands from 396 irreducible k-points. The sums over the Fermi surface are at 300 K, without spin–orbit coupling. The plasma frequency is Drude's, unscreened. All electrons are taken to have one mean free path λ, which isn't calculated. Correlations that make electrons heavier are left out."], "values": {"plasma_frequency_eV": 4.29, "rms_fermi_velocity_1e5_m_per_s": 7.16, "resistivity_times_mean_free_path_1e-16_ohm_m2": 20.1, "lowest_plasma_frequency_eV": 3.33, "highest_plasma_frequency_eV": 4.96, "resistivity_times_mean_free_path_along_best_axis_1e-16_ohm_m2": 15.8, "resistivity_times_mean_free_path_along_worst_axis_1e-16_ohm_m2": 30.1}, "structure": {"cell": {"a": 11.134, "b": 4.382, "c": 6.913, "beta": 116.1}, "sites": [["Ca", "4i", 0.3494, 0, 0.223], ["Al", "2a", 0, 0, 0], ["Al", "4i", 0.0917, 0, 0.4258], ["Al", "4i", 0.351, 0, 0.7412]], "relaxed_in": "r²SCAN", "starting_structure": "a calculated one from the Alexandria database"}, "ground_state": {"method": "r²SCAN", "program": "dft", "energy_above_hull_meV_per_atom": 43, "magnetic_order": "none"}, "notes_on_the_results": {"notes": ["The plasma frequency is 4.96 eV at 21° from the normal to the ab plane, 4.43 along b and 3.33 at 3° from [10−1], with a root mean square of 4.29. On their own k-mesh, these sums have 0.30 states per eV and atom at the Fermi level.", "The resistivity times λ is 15.8 × 10⁻¹⁶ Ω m² at 19° from the normal to the ab plane, 18.9 along b and 30.1 at 19° from a, with a harmonic mean of 20.1."]}, "run_times": {"this_property": ["r²SCAN single point with band energies, 3 runs (7 atoms, 300 k-points): from 6 s (bands at 144 k-points) to 10 s (bands at 396 k-points) on 16 vCPUs (AMD EPYC), summing to 23 s.", "BoltzTraP2, band interpolation and Boltzmann transport, 2 runs (7 atoms, 4 bands): 6 s (144 irreducible k-points) and 7 s (396 irreducible k-points) on 4 vCPUs (AMD EPYC).", "Together these used 7.0 vCPU-minutes."]}}